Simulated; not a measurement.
{"formula": "Sr2RuCu3Ge4", "space_group": "P-4m2", "property": "magnetic moments under pressure", "method": {"name": "r²SCAN, from cells of slightly less and more volume with the shape and atoms relaxed, at 0 K", "program": "dft", "known_error": "In our tests of r²SCAN on three strongly magnetic metals, the net moment's fall with pressure was within 12% of the measured one in two of them, but three times too small in YFe₂, and in 29 crystals whose d ln m/d ln V was 1 or more, another meta-GGA found no magnetic order in half, and typically differed by a factor of two in the rest."}, "caution": "The crystal's structure or ground state is in some doubt; see the notes after the results.", "values": {"log_moment_slope_with_log_volume": 4.27, "hydrostatic_bulk_modulus_GPa": 84.2}, "structure": {"cell": {"a": 4.227, "c": 10.36}, "sites": [["Sr", "2g", 0, 0.5, 0.2535], ["Ru", "1a", 0, 0, 0], ["Cu", "1b", 0.5, 0.5, 0], ["Cu", "2g", 0, 0.5, 0.6301], ["Ge", "1c", 0.5, 0.5, 0.5], ["Ge", "1d", 0, 0, 0.5], ["Ge", "2g", 0, 0.5, 0.8759]], "relaxed_in": "r²SCAN", "starting_structure": "a calculated one from the Alexandria database"}, "ground_state": {"method": "r²SCAN", "program": "dft", "energy_above_hull_meV_per_atom": 67, "magnetic_order": "antiferromagnetic"}, "notes_on_the_results": {"notes": ["With 2% less and more volume (steps of 0.02 in ln V), and the shape and atoms relaxed, in the same magnetic order, the pressure changes by +1.76 and −1.61 GPa, which is a bulk modulus of 84.2 GPa. Each 1% of volume changes a by 0.35% and c by 0.30%.", "The integral of the spin density's size, which is 0.05 μB per atom, changes by −9.36% when squeezed and by +7.73% when stretched, so d ln m/d ln V is 4.27.", "The remaining notes are on the crystal's structure and ground state.", "Only some starts reach its moments, and DFT often gives such a metal moments that the real one lacks, so this one's may not be real.", "The ground state leaves out spin–orbit coupling, which is strong on Ru, and can change or remove the moments, and with them the order and any gap."]}, "run_times": {"this_property": ["r²SCAN relaxation in a fixed cell, 5 runs (20 atoms, 243 k-points, spin-polarised): from 80 s to 2.4 min (both of those: 4 steps) on 16 vCPUs, summing to 9.3 min."]}}